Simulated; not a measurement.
{"formula": "K4PuO4", "space_group": "P-1", "property": "Bader charges", "method": {"name": "r²SCAN+rVV10, with Bader's analysis of the density", "program": "our DFT code", "known_error": "In our tests on over 100 crystals, our DFT code's and VASP's mean charges of an element differed by 0.01 e in the median, and by about 0.3 e at most, in perchlorates, where our DFT code's match a calculation with all the electrons."}, "notes": ["Sites are numbered by element in the order of the structure's list, and are given only where an element's atoms differ by 0.05 e or more.", "A Bader charge is not an oxidation state: in a salt it's usually smaller, and in an alloy it also counts how the atoms share the space.", "Our own script averages the atoms' charges, and gives any maximum of the density on a bond between two like atoms of a non-metal or metalloid to those atoms.", "The values leave out spin–orbit coupling.", "The remaining notes are on the crystal's structure and ground state.", "A partly filled 5f shell has several states in r²SCAN, and a calculation can end in one that is up to 0.1 eV per atom above the lowest, with another gap and another ranking of the magnetic orders. An order of the 5f electrons can distort a crystal far more here than it really does: in our tests it strained a cubic one by 3.5%.", "r²SCAN puts the filled 5f levels of plutonium too high and the empty ones too low, so the real gap may be much wider than r²SCAN's, as it was by 1.5 to 2 eV in our tests of three dioxides.", "r²SCAN+rVV10 can choose the wrong magnetic order, or give one to a crystal that really has none."], "caution": "The crystal's structure or ground state is in some doubt; see the notes after the results.", "structure": {"cell": {"a": 3.553, "b": 6.442, "c": 10.474, "alpha": 101.45, "beta": 98.15, "gamma": 105.99}, "sites": [["K", "2i", 0.2798, 0.8275, 0.6794], ["K", "2i", 0.3601, 0.5937, 0.1511], ["Pu", "1a", 0, 0, 0], ["O", "2i", 0.0325, 0.9211, 0.172], ["O", "2i", 0.3525, 0.7647, 0.9285]], "relaxed_in": "r²SCAN+rVV10", "starting_structure": "a calculated one from the Alexandria database"}, "values": {"mean_charges_e": {"K": 0.73, "Pu": 2.46, "O": -1.24}, "charges_of_unlike_sites_e": {"K1": 0.66, "K2": 0.8, "O1": -1.16, "O2": -1.32}, "mean_basin_volumes_Å3": {"K": 27.6, "Pu": 15.6, "O": 17.0}, "electrons_outside_the_atoms_per_formula_unit": 0.41}, "ground_state": {"method": "r²SCAN+rVV10", "program": "our DFT code", "energy_above_hull_meV_per_atom": 26, "magnetic_order": "antiferromagnetic"}, "notes_on_the_results": {"notes": ["The density has maxima away from the nuclei, whose 0.41 electrons per formula unit belong to no atom.", "The basins leave out 12% of the cell, where the density is under 0.001 electrons per bohr³ or belongs to no atom.", "The remaining notes are on the crystal's structure and ground state.", "The crystal's relaxation began in space group C2/m with 9 atoms in the primitive cell, and didn't keep that symmetry.", "The ground state's moments on plutonium are the spins alone, without the orbital moments that spin–orbit coupling brings. The real moments on plutonium, and their order, may be quite different, or they may vanish.", "Against the structure on which the magnetic orders were first compared, the lowest one's relaxation strains the crystal by up to 18.5% and shifts atoms by up to 0.73 Å."]}, "run_times": {"this_property": ["Our DFT code, r²SCAN+rVV10 single point with Bader charges (18 atoms, 216 k-points, spin-polarised): 4.9 min on 16 vCPUs (Intel Xeon)."]}}